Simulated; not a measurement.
{"defect": "interstitial O", "place": "1.5 Å into the amorphous Al₂O₃ from interface 1, the Ga face, (0001), of Al₀.₂₅Ga₀.₇₅N under Al₂O₃", "stack": "Al₂O₃ on Al₀.₂₅Ga₀.₇₅N(0001)", "series": ["interstitial O beside site 157 in a stack of Al₂O₃ on GaN(0001), and in stacks of the same bonding, by the channel's share of Al"], "model": "The clean cell has 285 atoms and is 11.5 × 11.5 Å in the plane. It repeats 13 Å of Al₀.₂₅Ga₀.₇₅N and 11 Å of amorphous Al₂O₃, with no vacuum. The cell is a periodic stack of 13 Å of Al₀.₂₅Ga₀.₇₅N(0001), at GaN's r²SCAN lattice in the plane, and 11 Å of amorphous Al₂O₃, of about 3.2 g/cm³. The alloy's Al atoms lie at random, while its band edges are those of an ordered crystal. The channel's two faces have 12 N–Al, 10 Ga–O, 4 Al–O, 3 N–H and 1 Ga–H bonds. The film has just enough oxygen to close every shell. The learned potentials NEP89 and PET-MAD melted the film and cooled it over about 110 ps, with restraints that kept the faces' chosen bonds, the layers and a small dipole, and hindered its crystallising. It was chosen from several such quenches for a clean gap and a weak field in the channel, in r²SCAN, as Al₂O₃ on GaN(0001), whose elements were then changed. r²SCAN made and undid 24 defects in it, to let it settle, and relaxed its atoms and its period. A real interface has many local structures, and this is only one model. The disorder of so small a cell leaves a built-in field of about 0.6 V/nm in the film, in HSE06, which shifts its levels with depth. The Al₂O₃ has partly ordered, following the crystal, with its O in five planes, so it is no true glass, though its band edges are taken as the glass's.", "method": "Plane-wave PAW DFT in our DFT code, with waves that fade out about a cutoff of 510 eV and end at 561, the one k-point (¼, ¼, ¼) and 0.01 eV of Gaussian smearing. The meta-GGA r²SCAN and the screened hybrid HSE06 each relaxed all the atoms, at a fixed lattice. The learned potential PET-MAD, which knows no charge, relaxed 76 starts near this site and proposed 32 forms. Rough neutral single points, and then the relaxed states' orbitals, suggested which charges could be stable with the Fermi level between about -0.3 and 5.1 eV on HSE06's scale below. No charge past ±4 was tried, nor past ±2 in a cell that differs from the clean one only by an O atom or an added H. r²SCAN relaxed the likeliest forms, and some that were built by rule, with the charge +1, 0, −1 or −2. In each charge that it held, it also relaxed any new form among the lowest two that another learned potential found from those forms and 32 or more distortions. That search had two rounds, whose starts and forms are counted together, repeats included. The second had more and other distortions, and handed up to twice as many forms to r²SCAN. HSE06 relaxed the lowest of them and further starts, with the charge +2, +1, 0, −1 or −2. Each charge's lowest state was then solved again, in every functional, with a free spin and a search for lower electronic states. A charge counts only if it stays at the defect. Its periodic images are removed by this study's own solution of Komsa and Pasquarello's model, with a Gaussian charge and a fitted dipole between layers of calculated permittivity, lined up at the far atoms. As a check, HSE06 relaxed each state again in a cell of twice the area, without that search. A layer's band edges are calculated apart, in the same functional on a k-mesh, and lined up by the potential at its inner atoms. They are the bulk material's, and lack a thin layer's confinement, though a monolayer's are those of the lone sheet. A crystal's have r²SCAN's shift from spin–orbit coupling, which nothing else has, and a glass's lie in the tails of its bands. No energy has vibrations or temperature.", "known_errors": "Against 10 measured levels of dangling bonds at Si and SiC under SiO₂, HSE06 was 0.58 eV off on average (28% of the gap). That failed our check, as it did no better between like cases than predicting no change. On Si its +1/0 levels were on average 0.31 eV too low (28%), and its 0/−1 levels 0.13 eV too high (12%). On SiC those of a C adatom over a second-layer C, which may not be the measured centre, were 2.01 eV too high (62%). On the hollow site, which was tried afterwards, its +1/0 level was 0.43 eV too low (13%), and its 0/−1 level 0.92 eV too high (28%). Against 46 measured levels of main-group defects in bulk crystals, placed in the middle of such stacks' channels, HSE06 gave a value for 43, and was 0.13 eV off on average (7% of the gap). That missed our marks, but beat predicting no change between like cases. Against 24 measured levels of transition metals placed likewise, HSE06 was 0.18 eV off on average (13% of the gap). That passed our check. Against 9 measured levels in insulators, which are less surely assigned, HSE06 gave a value for 7, and was 0.54 eV off on average (8% of the insulator's calculated gap), mostly too low. That missed our marks, but beat predicting no change between like cases. Against 36 measured valence offsets at insulators, HSE06 was 0.73 eV off on average (36% of their size), mostly too low. That missed our marks, but beat predicting no change between like cases. HSE06's isotropic hyperfine couplings were a median of 22% from 9 measured ones. That missed our marks, but beat predicting no change between like cases. This stack's HSE06 barrier for holes from Al₀.₂₅Ga₀.₇₅N into amorphous Al₂O₃, at its (0001) face, is 0.77 eV (77%) under the median of 2 laboratories' measurements. This stack's HSE06 barrier for electrons from Al₀.₂₅Ga₀.₇₅N into amorphous Al₂O₃, at its (0001) face, is 0.64 eV (30%) under one laboratory's measurement. A 4×4 k-mesh moved r²SCAN's formation energies of seven defects by up to 0.03 eV (about 1%) in a stack on Si that is 12 Å wide, and a Si vacancy's by 0.18 eV (about 5%) in one of 11 Å. The search for forms had one round unless the method says two, and it can miss a lower one, above all in a glass. After one round, a harder search put some charge over 0.1 eV lower in r²SCAN in 18 of 70 random defects, by 0.55 eV on average (19% of those formation energies) and up to 1.3. After two, a third round did so in 8 of 50 others, by 0.47 eV on average (23% of those formation energies) and up to 1.0. A state with fewer than two unpaired electrons had our DFT code's light search for lower electronic states, and its standard one lowered none of 180 such states. In 139 defects, VASP's r²SCAN levels on the same structures differed by 0.02 eV on average (0.8% of the first layer's HSE06 gap).", "notes": ["The defect may have further levels in its own layer's wider gap, since a charge whose orbital lies in the bands of Al₀.₂₅Ga₀.₇₅N can't be kept on it here.", "In charge −1 it lies 3.3 Å into the amorphous Al₂O₃ from interface 1, the Ga face, (0001), of Al₀.₂₅Ga₀.₇₅N under Al₂O₃.", "In charge −2 it lies 3.1 Å into the amorphous Al₂O₃ from interface 1, the Ga face, (0001), of Al₀.₂₅Ga₀.₇₅N under Al₂O₃."], "conventions": "Edges, levels and orbitals count from each functional's own valence edge of Al₀.₂₅Ga₀.₇₅N, where that layer comes nearest to the defect. A formation energy has the Fermi level there, and exchanges atoms with O₂ molecules. Atoms keep their numbers in the clean stack. The near atoms' places count from the defect's centre, with z across the layers. Each is at its periodic image nearest that, so a bond may cross the cell's edge. An IAO charge is an atom's charge in our DFT code's intrinsic atomic orbitals. A distortion includes any shift of whole layers against each other, which so small a cell can exaggerate.", "band_edges_eV": {"HSE06": {"Al₀.₂₅Ga₀.₇₅N": {"valence": 0.0, "conduction": 3.71}, "amorphous Al₂O₃": {"valence": -0.35, "conduction": 5.09}}, "HISS": {"Al₀.₂₅Ga₀.₇₅N": {"valence": 0.0, "conduction": 4.6}, "amorphous Al₂O₃": {"conduction": 5.94}}, "TASK": {"Al₀.₂₅Ga₀.₇₅N": {"valence": 0.0, "conduction": 3.67}, "amorphous Al₂O₃": {"valence": -0.2, "conduction": 5.92}}, "r²SCAN": {"Al₀.₂₅Ga₀.₇₅N": {"valence": 0.0, "conduction": 2.89}, "amorphous Al₂O₃": {"valence": -0.09, "conduction": 4.29}}, "G₀W₀ from HSE06, in the bulk crystal, on HSE06's scale, with no like correction to the defect's levels": {"known_error": "G₀W₀'s edges aren't shown to be better than the hybrids'. It has no vertex terms or vibrations, its gap of Si is 1.41 eV, or 26% over the 1.12 measured at room temperature, and a start from r²SCAN made seven crystals' gaps 6 to 15% narrower.", "Al₀.₂₅Ga₀.₇₅N": {"valence": -0.83, "conduction": 3.65}}}, "lowest held charges as the Fermi level rises through the gap of Al₀.₂₅Ga₀.₇₅N": {"HSE06": ["0", "−2"], "HISS": ["0", "−2"], "TASK": ["0", "−2"]}, "charge_transition_levels": [{"charges": "0/−1", "against Al₀.₂₅Ga₀.₇₅N": {"in the gap": ["HSE06", "HISS", "TASK", "r²SCAN"]}, "in_HSE06": {"both_charges_can_be_the_lowest": false, "mass_weighted_distortion_angstrom_root_u": 12.4, "note": "The two charges differ in their bonds, so the distortion and any relaxation energy include that rebonding, which may have a barrier.", "from the edges of Al₀.₂₅Ga₀.₇₅N, eV": {"under_conduction": 2.3}, "from the edges of amorphous Al₂O₃, eV": {"over_valence": 1.77, "under_conduction": 3.67}, "eV in a cell of twice the area": 1.37}}, {"charges": "0/−2", "eV": {"HSE06": 1.19, "HISS": 1.57, "TASK": 0.34, "r²SCAN": 0.52}, "against Al₀.₂₅Ga₀.₇₅N": {"in the gap": ["HSE06", "HISS", "TASK", "r²SCAN"]}, "in_HSE06": {"both_charges_can_be_the_lowest": true, "mass_weighted_distortion_angstrom_root_u": 12.9, "note": "The two charges differ in their bonds, so the distortion and any relaxation energy include that rebonding, which may have a barrier.", "from the edges of Al₀.₂₅Ga₀.₇₅N, eV": {"over_valence": 1.19, "under_conduction": 2.52}, "from the edges of amorphous Al₂O₃, eV": {"over_valence": 1.54, "under_conduction": 3.9}, "eV in a cell of twice the area": 1.19}}, {"charges": "−1/−2", "eV": {"HSE06": 0.97, "HISS": 1.36, "TASK": 0.24, "r²SCAN": 0.49}, "against Al₀.₂₅Ga₀.₇₅N": {"in the gap": ["HSE06", "HISS", "TASK", "r²SCAN"]}, "in_HSE06": {"both_charges_can_be_the_lowest": false, "from the edges of Al₀.₂₅Ga₀.₇₅N, eV": {"over_valence": 0.97, "under_conduction": 2.75}, "from the edges of amorphous Al₂O₃, eV": {"over_valence": 1.32, "under_conduction": 4.12}, "at the fixed atoms of charge −1": {"vertical_level_eV": 2.74, "relaxation_energy_eV": 1.77}, "eV in a cell of twice the area": 1.02}}], "U = E(q+1) + E(q−1) − 2E(q), in eV, by q": {"−1": {"r²SCAN": -0.08}}, "charge_states": [{"charge": "0", "formation_energy_eV": {"HSE06": 1.3, "HISS": 1.2, "r²SCAN": 1.29}, "in_HSE06": {"net_spin_moment_mu_B": 0, "atoms": [{"atom": "O286", "bonds_angstrom": {"O154": 1.433, "Al276": 1.759}, "bond_angles_degrees": [112.4], "iao_charge": -0.47}, {"atom": "O154", "bonds_angstrom": {"O286": 1.433, "Al275": 1.874, "Ga139": 1.925}, "bond_angles_degrees": [106.9, 114.7, 122.3], "iao_charge": -0.41, "iao_charge_in_the_clean_stack": -0.82}, {"atom": "Al276", "bonds_angstrom": {"O286": 1.759, "O234": 1.8, "O206": 1.803, "O153": 1.829, "O217": 2.016}, "iao_charge": 1.34, "iao_charge_in_the_clean_stack": 1.38}], "new_bonds_angstrom": {"O154–O286": 1.43, "O217–Al276": 2.02, "Al276–O286": 1.76}, "broken_bonds_angstrom": {"O154–Al276": 2.66}, "largest_move_of_a_host_atom_angstrom": {"within 5 Å": 0.67}, "localised_orbitals": [{"eV": -0.38, "spin": "both", "filling": 1.0, "share_on_the_near_atoms": 0.47, "largest_shares": {"O286": 0.25}}], "included_correction_for_periodic_images_eV": 0.0, "near_atoms_angstrom": {"O286": [0.0, 0.0, 0.0], "O154": [-1.23, 0.46, -0.58], "Al276": [-0.16, -1.6, 0.72], "O206": [1.56, -1.77, 1.22], "O197": [-0.51, 2.1, 1.62], "Ga139": [-0.91, 0.66, -2.47], "Al275": [-2.13, 1.76, 0.42], "O153": [0.04, -2.79, -0.65], "O157": [2.8, -0.16, -0.72], "N124": [0.46, -0.61], "O217": [-0.37, -1.47], "O234": [-1.68, -2.52, 1.0], "Ga142": [2.26, -0.04, -2.48], "Al214": [3.0, -1.61, 0.26], "Al174": [1.33, -1.31, 2.89], "Ga138": [0.02, -2.42, -2.46], "O267": [-3.13, -0.12, 1.49]}}, "change of HSE06's formation energy in a cell of twice the area, eV": -0.02, "higher_forms_without_the_electronic_search": {"HSE06": [{"net_spin_moment_mu_B": 0, "new_bonds_angstrom": {"N134–O154": 1.43, "Ga139–O286": 1.91, "Ga149–O154": 1.87, "Al275–O286": 1.95, "Al276–O286": 1.77}, "broken_bonds_angstrom": {"N134–Ga139": 2.77, "N134–Ga149": 2.55, "O154–Al275": 3.55, "O154–Al276": 3.55}}], "r²SCAN": [{"eV_higher": 0.04, "net_spin_moment_mu_B": 0, "new_bonds_angstrom": {"O154–O286": 1.48, "Al276–O286": 1.75}, "broken_bonds_angstrom": {"O154–Al276": 2.51, "Al196–O234": 2.6}}, {"eV_higher": 0.19, "net_spin_moment_mu_B": 0, "new_bonds_angstrom": {"Ga142–O286": 1.9, "O157–Al276": 2.19, "O157–O286": 1.48, "Al200–O286": 1.94, "Al214–O238": 1.96}, "broken_bonds_angstrom": {"Ga142–O157": 2.35, "O157–Al200": 3.0, "Al196–O234": 2.59, "O238–Al279": 2.32}}, {"eV_higher": 0.23, "net_spin_moment_mu_B": 0, "new_bonds_angstrom": {"Al174–O286": 1.96, "O206–O286": 1.52}, "broken_bonds_angstrom": {"O206–Al276": 2.57}}]}}, {"charge": "−1", "in_HSE06": {"net_spin_moment_mu_B": 1, "atoms": [{"atom": "O286", "bonds_angstrom": {"Al276": 1.727, "Al174": 1.891}, "bond_angles_degrees": [96.5, 131.1, 132.0], "iao_charge": -0.84}, {"atom": "O217", "bonds_angstrom": {"Al174": 1.776, "Al209": 1.807}, "bond_angles_degrees": [127.2], "iao_charge": -0.53, "iao_charge_in_the_clean_stack": -0.96}, {"atom": "Al178", "bonds_angstrom": {"O197": 1.719, "O170": 1.794, "O207": 1.826}, "bond_angles_degrees": [82.7, 98.0, 105.9, 118.1, 119.6, 127.9], "iao_charge": 1.39, "iao_charge_in_the_clean_stack": 1.37}, {"atom": "O281", "bonds_angstrom": {"Al248": 1.748, "Al194": 1.949}, "bond_angles_degrees": [99.5, 101.2, 133.9], "iao_charge": -0.93, "iao_charge_in_the_clean_stack": -0.9}, {"atom": "O206", "bonds_angstrom": {"Al214": 1.741, "Al174": 1.763, "Al283": 1.976}, "bond_angles_degrees": [97.2, 117.7, 124.6], "iao_charge": -0.9, "iao_charge_in_the_clean_stack": -0.89}, {"atom": "Al276", "bonds_angstrom": {"O286": 1.727, "O154": 1.756, "O234": 1.767, "O153": 1.797}, "bond_angles_degrees": [84.7, 96.0, 104.4, 117.3, 120.7, 133.4], "iao_charge": 1.37, "iao_charge_in_the_clean_stack": 1.38}], "new_bonds_angstrom": {"Al174–O286": 1.89, "Al194–O281": 1.95, "O206–Al283": 1.98, "Al276–O286": 1.73}, "broken_bonds_angstrom": {"Al178–O281": 3.18, "O206–Al276": 3.35}, "largest_move_of_a_host_atom_angstrom": {"within 5 Å": 1.33, "beyond": 0.48}, "hirshfeld_spins": {"O217": 0.7, "O286": 0.18}, "hyperfine_couplings_MHz": [{"atom": "O217", "isotope": "O-17", "isotropic": -44.1, "principal_values": [-285.8, 75.8, 77.6]}, {"atom": "O286", "isotope": "O-17", "isotropic": -43.0, "principal_values": [-111.3, -9.3, -8.5]}, {"atom": "Al209", "isotope": "Al-27", "isotropic": -19.8, "principal_values": [-21.3, -20.8, -17.4]}, {"atom": "O169", "isotope": "O-17", "isotropic": -5.1, "principal_values": [-18.0, 1.2, 1.4]}], "localised_orbitals": [{"spin": "down", "filling": 0.0, "share_on_the_near_atoms": 0.9, "largest_shares": {"O217": 0.67, "O286": 0.18}}], "included_correction_for_periodic_images_eV": 0.02, "near_atoms_angstrom": {"O154": [-1.19, 0.32, -0.61], "Al276": [-0.76, -1.14, 0.28], "O286": [0.0, -0.55, 1.72], "O197": [2.01, 1.4], "O153": [-0.03, -2.49, -0.65], "O157": [2.59, -0.29, -0.63], "Ga139": [-0.94, 0.64, -2.45], "Al275": [-2.15, 1.7, 0.31], "Al178": [-0.27, 0.91, 2.69], "N124": [0.44, -0.6, -3.02], "O234": [-1.7, -2.4, 1.07], "Ga142": [2.24, -0.07, -2.45], "Al174": [1.22, -1.37, 2.9], "Al214": [-1.71, 0.37], "O267": [-3.13, -0.11, 1.48], "Ga138": [0.01, -2.41, -2.52], "O206": [2.03, -2.35, 1.68], "O207": [1.33, 0.44, 3.43], "O217": [-0.39, -1.83, 3.49], "O170": [-1.73, 0.99, 3.73], "Al209": [-1.5, -3.07, 2.78], "Al283": [2.9, -3.63, 2.91], "O281": [0.73, 2.33, 5.35], "Al273": [0.75, 0.71, 6.09], "Al248": [-0.13, 3.81, 5.71], "Al194": [2.57, 2.87, 5.7]}}, "change of HSE06's formation energy in a cell of twice the area, eV": -0.07, "higher_forms_without_the_electronic_search": {"r²SCAN": [{"eV_higher": 0.38, "net_spin_moment_mu_B": 1, "new_bonds_angstrom": {"O180–Al199": 2.13, "O206–Al283": 1.83, "Al214–O286": 1.93, "Al276–O286": 1.75}, "broken_bonds_angstrom": {"Al174–O206": 2.53, "O206–Al276": 3.34}}, {"eV_higher": 0.58, "net_spin_moment_mu_B": 1, "new_bonds_angstrom": {"Al174–O286": 2.22, "Al178–O217": 2.13, "Al178–O286": 1.84, "Al194–O281": 1.94, "Al276–O286": 1.73}, "broken_bonds_angstrom": {"Al178–O281": 3.34, "O206–Al276": 2.62}}, {"eV_higher": 0.81, "net_spin_moment_mu_B": 1, "new_bonds_angstrom": {"Al174–O286": 1.84, "Al178–O217": 1.92, "Al194–O281": 1.98, "O206–Al283": 1.9, "Al214–O286": 1.95, "Al276–O286": 1.76}, "broken_bonds_angstrom": {"Al178–O281": 3.11, "O206–Al276": 3.26}}, {"eV_higher": 0.94, "net_spin_moment_mu_B": 1, "new_bonds_angstrom": {"Al174–O286": 1.88, "Al178–O278": 1.82, "Al178–O286": 1.72, "O180–Al199": 2.16, "Al194–O281": 1.94, "O212–Al228": 2.06, "Al276–O286": 1.72}, "broken_bonds_angstrom": {"O170–Al178": 3.57, "Al178–O281": 3.9, "Al200–O278": 2.46, "O206–Al276": 3.46, "O237–Al240": 2.51}}]}}, {"charge": "−2", "in_HSE06": {"net_spin_moment_mu_B": 0, "atoms": [{"atom": "O286", "bonds_angstrom": {"Al276": 1.699, "Al178": 1.773, "Al174": 1.894}, "bond_angles_degrees": [92.7, 126.1, 128.4], "iao_charge": -0.91}, {"atom": "Al178", "bonds_angstrom": {"O197": 1.74, "O286": 1.773, "O170": 1.82, "O207": 1.826}, "bond_angles_degrees": [83.8, 96.8, 100.9, 116.8, 129.4, 130.6], "iao_charge": 1.37, "iao_charge_in_the_clean_stack": 1.37}, {"atom": "O281", "bonds_angstrom": {"Al248": 1.743, "Al194": 1.919}, "bond_angles_degrees": [100.7, 102.5, 135.9], "iao_charge": -0.93, "iao_charge_in_the_clean_stack": -0.9}, {"atom": "O206", "bonds_angstrom": {"Al214": 1.741, "Al174": 1.808, "Al283": 1.923}, "bond_angles_degrees": [98.7, 118.1, 125.1], "iao_charge": -0.9, "iao_charge_in_the_clean_stack": -0.89}, {"atom": "Al276", "bonds_angstrom": {"O286": 1.699, "O154": 1.765, "O234": 1.782, "O153": 1.8}, "bond_angles_degrees": [84.5, 101.6, 104.3, 117.1, 119.1, 130.2], "iao_charge": 1.35, "iao_charge_in_the_clean_stack": 1.38}], "new_bonds_angstrom": {"Al174–O286": 1.89, "Al178–O286": 1.77, "Al194–O281": 1.92, "O206–Al283": 1.92, "Al276–O286": 1.7}, "broken_bonds_angstrom": {"Al178–O281": 3.31, "O206–Al276": 3.31}, "largest_move_of_a_host_atom_angstrom": {"within 5 Å": 1.36, "beyond": 0.48}, "included_correction_for_periodic_images_eV": 0.26, "near_atoms_angstrom": {"Al276": [-0.7, -1.12, 0.29], "O154": [-1.22, 0.31, -0.62], "O286": [-0.48, 1.57], "O197": [-0.61, 2.01], "O153": [-0.04, -2.49, -0.66], "O157": [2.58, -0.3, -0.64], "Ga139": [-0.95, 0.64, -2.45], "Al275": [-2.18, 1.67, 0.33], "Al178": [-0.28, 0.83, 2.66], "O234": [-1.66, -2.37, 1.11], "N124": [-0.6, -3.02], "Ga142": [2.23, -0.07, -2.45], "Al214": [2.91, -1.72, 0.41], "Al174": [1.1, 2.96], "O267": [-3.13, -0.1, 1.49], "Ga138": [0.0, -2.41, -2.52], "O206": [-2.39, 1.73], "O207": [1.28, 3.52], "O217": [-0.47, -1.72, 3.67], "O170": [-1.77, 1.01, 3.7], "Al283": [2.88, -3.62, 2.91], "O281": [0.76, 2.36, 5.4], "Al273": [0.76, 0.71, 6.07], "Al248": [-0.11, 3.84, 5.71], "Al194": [2.58, 2.88, 5.71]}}, "change of HSE06's formation energy in a cell of twice the area, eV": -0.01, "higher_forms_without_the_electronic_search": {"r²SCAN": [{"eV_higher": 0.91, "net_spin_moment_mu_B": 0, "new_bonds_angstrom": {"O172–Al223": 2.23, "Al174–O286": 2.21, "Al178–O278": 1.82, "Al178–O286": 1.73, "O180–Al199": 2.12, "Al194–O281": 1.94, "O206–Al283": 1.82, "O212–Al228": 2.06, "Al214–O286": 2.18, "Al276–O286": 1.73}, "broken_bonds_angstrom": {"O170–Al178": 3.76, "Al178–O281": 3.99, "Al200–O278": 2.47, "O206–Al276": 3.47, "O237–Al240": 2.5}}, {"net_spin_moment_mu_B": 0, "new_bonds_angstrom": {"Ga139–O286": 1.91, "Ga142–O286": 1.94, "Al143–O286": 1.8}}]}}], "to_add_to_HSE06's_formation_energies_eV": {"with O from amorphous Al₂O₃ that is in equilibrium with the element Al": 5.0}, "charges_tried_and_not_held": {"HSE06": {"+2": "the charge or a change of bonds went elsewhere in the stack", "+1": "an electron lay in the stack's own empty states, wholly or in part"}, "r²SCAN": {"+1": "a hole lay in the stack's own filled states, wholly or in part"}}, "agreement_of_the_functionals": {"formation_energies_of_one_sign": "3 of 3"}, "levels_in_a_second_code_eV": {"about": "Single points in VASP 6.6.1, at 600 eV in r²SCAN and 450 eV in HSE06, on the same structures, in the lowest of the spins tried and with no test of where the charge lies, with the same correction, and lined up with our DFT code's band edges by the middle of the clean cell's gap.", "r²SCAN": {"0/−1": 0.57, "0/−2": 0.54, "−1/−2": 0.51}}, "run_times": ["r²SCAN relaxation in our DFT code (285 atoms): 55 s on 16 vCPUs (AMD EPYC).", "search of the defect's forms with the learned potential PET-MAD, 2 runs (286 atoms): 481 to 610 s each on 16 vCPUs (AMD EPYC).", "r²SCAN single point with a search for lower states in our DFT code (285 atoms): 111 s on 16 vCPUs (AMD EPYC).", "r²SCAN rough single points on the proposed forms in our DFT code, 8 runs (286 atoms): 131 to 190 s each on 16 vCPUs (AMD EPYC 9755, Intel Xeon 6975P-C).", "r²SCAN relaxation in our DFT code, 23 runs (285 to 286 atoms): 11 to 30 s each on one H100.", "relaxations with a learned potential, and not DFT, 6 runs (286 atoms): 10 to 22 s each on one shared H100.", "r²SCAN single point with a search for lower states in our DFT code, 3 runs (286 atoms): 13 to 15 s each on one H100.", "HSE06 relaxation in our DFT code (285 atoms): 322 s on 16 vCPUs (AMD EPYC).", "HSE06 single point with a search for lower states in our DFT code (285 atoms): 36 s on one H200.", "HSE06 relaxation in our DFT code, 9 runs (286 to 571 atoms): 20 to 94 s each on one H100.", "HSE06 single point with a search for lower states in our DFT code, 5 runs (286 atoms): 37 to 106 s each on one H100.", "HISS single point with a search for lower states in our DFT code, 3 runs (286 atoms): 55 to 65 s each on one H100.", "HISS single point with a search for lower states in our DFT code (285 atoms): 59 s on one H200.", "TASK single point with a search for lower states in our DFT code, 3 runs (286 atoms): 13 to 17 s each on one H100.", "TASK single point with a search for lower states in our DFT code (285 atoms): 141 s on 16 vCPUs (AMD EPYC).", "HSE06 relaxation in our DFT code (570 atoms): 31 s on one H200."]}